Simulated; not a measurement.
{"formula": "Sr3GaSn3", "space_group": "C2/m", "property": "electric field gradients and quadrupole couplings", "method": {"name": "r²SCAN", "program": "dft", "known_error": "In our tests on 74 crystals, 83 quadrupole couplings of various elements lay typically 10% from the measured ones, and within 25% four times in five, though small ones can be far off."}, "notes": ["The gradients are for atoms at rest. Vzz is the tensor's principal value of largest size. A coupling is the size of eQVzz/h, for the isotope's tabulated quadrupole moment Q (Stone, IAEA, INDC(NDS)-0833, 2021). A site's number counts its element's sites in the structure's order.", "Spin–orbit coupling is left out, which can move the gradients at and beside Sn. In our tests it moved some heavy elements' by next to nothing, and Bi's in Bi₂Se₃ by over half."], "values": {"sites": {"Sr1": {"Vzz_1e21_V_per_m2": 2.58, "asymmetry": 0.79, "isotope": "87Sr", "quadrupole_coupling_size_MHz": 19.0, "highest_NQR_line_MHz": 3.0}, "Sr2": {"Vzz_1e21_V_per_m2": -1.45, "asymmetry": 0.18, "isotope": "87Sr", "quadrupole_coupling_size_MHz": 10.7, "highest_NQR_line_MHz": 1.78}, "Sr3": {"Vzz_1e21_V_per_m2": -2.64, "asymmetry": 0.78, "isotope": "87Sr", "quadrupole_coupling_size_MHz": 19.5, "highest_NQR_line_MHz": 3.08}, "Ga": {"Vzz_1e21_V_per_m2": 0.94, "asymmetry": 0.52, "Vzz_axis": "at 89° to its shortest bond (to Sn)", "isotope": "69Ga", "quadrupole_coupling_size_MHz": 3.87, "highest_NQR_line_MHz": 2.02}, "Sn1": {"Vzz_1e21_V_per_m2": 8.11, "asymmetry": 0.36}, "Sn2": {"Vzz_1e21_V_per_m2": -18.7, "asymmetry": 0.62}, "Sn3": {"Vzz_1e21_V_per_m2": -20.3, "asymmetry": 0.48}}}, "structure": {"cell": {"a": 12.114, "b": 4.939, "c": 15.646, "beta": 108.89}, "sites": [["Sr", "4i", 0.0194, 0, 0.3842], ["Sr", "4i", 0.1038, 0, 0.9222], ["Sr", "4i", 0.2295, 0, 0.2305], ["Ga", "4i", 0.2826, 0, 0.6085], ["Sn", "4i", 0.3417, 0, 0.4498], ["Sn", "4i", 0.3906, 0, 0.9231], ["Sn", "4i", 0.4816, 0, 0.7676]], "relaxed_in": "r²SCAN", "starting_structure": "a calculated one from the Alexandria database"}, "ground_state": {"method": "r²SCAN", "program": "dft", "energy_above_hull_meV_per_atom": 49, "magnetic_order": "none"}, "notes_on_the_results": {"notes": ["By Löwdin's projections, Ga's p orbital along the axis of Vzz holds 0.72 electrons, and the two across it 0.72 each on average. These counts move charge from anions to cations, so they compare only between sites with like neighbours, and to about 0.03 electron. In our tests an imbalance of under 0.2 electron followed the gradient poorly.", "At Sr1, Sr2, Sr3, Sn1, Sn2 and Sn3, a coarser mesh of k-points may change the gradient by up to a quarter, or by 0.04 × 10²¹ V/m² where it is small."]}, "run_times": {"this_property": ["r²SCAN single point with electric field gradients, 2 runs (14 atoms): 16 s (240 k-points) and 28 s (432 k-points) on 16 vCPUs (AMD EPYC).", "r²SCAN single point (14 atoms, 240 k-points): 25 s on 16 vCPUs (AMD EPYC).", "Together these used 18 vCPU-minutes."]}}